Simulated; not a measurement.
{"material": "amorphous Si₄₀N₃₅H₂₅ at 2.564 g/cm³", "nominal_atomic_percent": {"H": 25.0, "N": 35.0, "Si": 40.0}, "how_its_cells_were_made": "Learned potentials (NEPs) cooled 6 melts of about 120 atoms (starting temperature 3500 to 4000 K) at 7.7 to 130 K/ps, at the stated density. Of several coolings of each, the amorphous one of lowest energy was annealed by the learned potential PET-MAD. The amorphous ones were 1 from NEP89 and 5 from the NEP fitted to PBEsol. VASP, in r²SCAN+rVV10 without spin, then relaxed each glass's atoms at 0 K. Springs hindered gas molecules from forming while it was hot. The density is an input. So fast a quench leaves far more dangling bonds than a real film has, and the composition may really crystallise or unmix.", "cell": "Number 3 of 6. One cell's values scatter about the glass's.", "atoms_in_the_cell": {"H": 30, "N": 42, "Si": 48}, "structure": {"method": "A learned potential's quench, last relaxed in r²SCAN+rVV10 by our DFT code.", "cubic_cell_side_angstrom": 10.84, "positions_angstrom": {"H": [[10.58, 8.05, 3.65], [4.91, 5.69, 2.64], [2.12, 1.98, 3.33], [2.98, 1.95, 8.41], [7.46, 10.39, 8.98], [6.61, 6.68, 3.67], [3.96, 10.75, 7.78], [1.12, 10.67, 9.11], [7.13, 9.77, 1.01], [9.98, 7.74, 1.17], [1.09, 2.01, 8.27], [6.26, 4.36, 1.84], [9.94, 10.71, 7.76], [3.53, 4.72, 7.06], [7.38, 8.05, 9.59], [4.38, 7.59, 9.78], [10.83, 6.31, 3.18], [4.58, 0.13, 0.61], [2.25, 9.67, 7.03], [0.33, 1.3, 6.27], [4.11, 8.95, 0.85], [9.17, 10.42, 10.36], [4.33, 5.71, 5.02], [7.16, 7.11, 5.51], [3.47, 6.71, 1.01], [6.05, 5.16, 5.99], [9.42, 8.57, 9.47], [7.38, 10.37, 4.98], [3.22, 9.6, 9.56], [2.24, 3.83, 5.44]], "N": [[0.98, 8.32, 10.26], [4.05, 3.49, 3.67], [10.32, 1.74, 3.77], [5.67, 8.8, 7.86], [8.13, 0.57, 2.79], [9.98, 3.8, 7.55], [1.91, 10.61, 0.76], [5.59, 5.87, 8.47], [8.19, 8.73, 3.21], [1.63, 3.29, 6.06], [5.42, 1.86, 9.36], [6.26, 1.9, 1.42], [6.99, 3.27, 7.53], [2.33, 5.72, 3.35], [10.16, 4.48, 4.75], [0.36, 3.75, 2.19], [2.72, 10.37, 3.47], [8.38, 3.44, 2.81], [8.13, 5.85, 7.47], [3.36, 7.29, 7.37], [9.8, 7.04, 5.54], [1.54, 8.22, 2.22], [1.08, 5.76, 6.76], [9.31, 1.81, 8.87], [4.3, 9.45, 5.57], [9.99, 10.09, 5.24], [3.98, 7.94, 3.29], [6.37, 1.98, 4.36], [4.38, 2.55, 6.48], [9.85, 1.63, 0.86], [0.15, 3.72, 10.17], [0.2, 8.38, 7.45], [8.65, 1.6, 6.04], [1.79, 7.91, 5.14], [2.39, 5.29, 9.33], [8.35, 8.72, 7.17], [10.44, 6.18, 9.2], [2.96, 4.1, 1.23], [5.53, 10.31, 2.94], [10.65, 10.23, 2.56], [6.2, 0.61, 6.87], [0.98, 5.94, 0.79]], "Si": [[3.41, 2.58, 2.25], [6.61, 5.01, 7.34], [10.66, 7.9, 9.06], [0.83, 5.31, 10.06], [8.59, 2.56, 7.45], [7.74, 4.2, 10.34], [6.57, 7.17, 0.85], [4.93, 0.82, 1.88], [2.62, 5.71, 7.62], [7.2, 9.97, 2.49], [1.51, 9.94, 2.29], [0.61, 7.58, 0.95], [4.76, 7.42, 8.36], [7.72, 4.71, 1.76], [0.35, 2.73, 0.75], [5.05, 10.16, 6.98], [2.92, 8.6, 6.28], [4.41, 7.7, 1.59], [9.17, 5.16, 8.65], [3.58, 4.45, 10.45], [5.64, 2.1, 7.61], [9.78, 0.82, 2.39], [5.77, 5.47, 10.19], [1.64, 4.93, 1.99], [7.26, 9.02, 8.47], [1.85, 9.8, 10.08], [9.84, 9.54, 6.89], [2.61, 1.87, 6.57], [6.75, 2.04, 10.57], [8.84, 1.02, 10.36], [2.32, 7.44, 3.54], [10.11, 0.99, 5.31], [7.26, 2.1, 2.85], [2.78, 1.02, 4.37], [4.69, 2.29, 4.75], [10.04, 3.38, 3.42], [8.32, 7.19, 6.41], [9.71, 6.07, 4.12], [0.29, 4.32, 6.21], [3.72, 2.24, 9.75], [7.83, 6.99, 2.88], [3.98, 5.19, 3.69], [7.17, 0.89, 5.48], [0.54, 7.27, 6.19], [4.25, 9.54, 3.83], [10.76, 2.73, 8.79], [2.26, 1.47, 0.59], [9.8, 9.24, 3.72]]}}, "density": {"method": "It's an input.", "g_per_cm3": 2.56}, "pressure": {"method": "The static pressure at that density, in r²SCAN+rVV10 by our DFT code.", "known_error": "It was within 1.5 GPa of VASP's in 19 films. It depends on the quench, and isn't a prediction of a deposited film's stress.", "gpa": 1.5}, "thermal_conductivity": {"method": "Calculated by the harmonic theory of Allen and Feldman, in r²SCAN+rVV10 without spin, by our plane-wave PAW DFT code. That relaxed the cell's atoms again at its volume, to 0.003 eV/Å, and found its force constants by perturbation theory, at 500 eV and the k-point (¼, ¼, ¼). They were interpolated to 4×4×4 wavevectors. The long-ranged forces of the Born charges are left out in this cell, where the filled and empty levels at that k-point, which may be a defect's, lie within 0.5 eV, and the levels there are smeared by 0.05 eV. A mode's diffusivity sums its couplings to the others by the heat flux, and we gave that sum's delta function a Gaussian's standard deviation of 1.7 meV, which is four spacings of the lower half of the modes. The modes have Bose–Einstein statistics, and the structure is frozen at every temperature. Anharmonicity, the long free paths of sound waves, any electrons' heat and a film's interfaces are left out.", "known_error": "It failed its check, and can read far too low. For 17 films of silicon nitride, silicon and carbon at room temperature, it gave a median 0.7 of the measured value, and 0.4 to 1.0 for eight in ten. It told them apart no better than one constant does. Hydrogenated silicon came out at a third of the measured value, and a bulk diamond-like carbon at under a tenth. Three carbon films read 0.8 to 1.5 at room temperature, and 0.4 to 0.9 at 100 K.", "cautions": ["Some of these results are doubtful; see the notes after them."], "at_300_k_w_per_m_k": 0.995, "along_x_y_and_z_at_300_k_w_per_m_k": [0.961, 0.998, 1.02], "by_temperature_w_per_m_k": {"100 K": 0.424, "150 K": 0.641, "200 K": 0.798, "250 K": 0.911, "300 K": 0.995, "400 K": 1.11, "500 K": 1.17, "600 K": 1.21}, "notes_on_the_results": {"cautions": ["In this cell, halving or doubling the Gaussian changes the value at 100 K by 14%.", "It had an imaginary mode of 48.2 cm⁻¹ at Γ, and was pushed along that and relaxed again."]}}, "run_times": ["r²SCAN+rVV10 relaxation, perturbation theory and Allen–Feldman sums in our DFT code (120 atoms): 1,519 s on 16 vCPUs (AMD EPYC)."]}